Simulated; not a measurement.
{"formula": "CuGaO2", "space_group": "R-3m", "property": "relaxed structure and ground state", "method": {"name": "RPBE", "program": "dft", "in_general": "The crystal is relaxed with density functional theory in a plane-wave PAW code, using RPBE, a GGA functional, with spin. DFT starts from a learned potential's guess (PET-MAD or PET-OMat) where that lies near the starting structure, and from the starting structure too where the guess goes far. A few collinear magnetic orders are tried wherever a moment survives, and the relaxation keeps the starting symmetry unless such an order lowers it. All this is at 0 K, for perfectly ordered crystals, without zero-point energy, spin–orbit coupling, a Hubbard U or long-range dispersion forces."}, "values": {"volume_Å3_per_atom": 11.73, "density_g_per_cm3": 5.85, "formation_energy_eV_per_atom": -1.172, "band_gap_eV": 0.65, "least_direct_gap_eV": 1.34, "magnetic_order": "none"}, "structure": {"cell": {"a": 3.05, "c": 17.469}, "sites": [["Cu", "3a", 0, 0, 0], ["Ga", "3b", 0, 0, 0.5], ["O", "6c", 0, 0, 0.1081]], "relaxed_in": "RPBE", "starting_structure": "a calculated one from the Materials Project", "before_relaxation": {"space_group": "R-3m", "cell": {"a": 2.971, "c": 17.187}, "sites": [["Cu", "3a", 0, 0, 0], ["Ga", "3b", 0, 0, 0.5], ["O", "6c", 0, 0, 0.1078]]}}, "notes_on_the_results": {"notes": ["Relaxed CuGaO₂: space group R-3m, 4 atoms in the primitive cell, 11.73 Å³ per atom, 5.85 g/cm³", "Neighbours: Cu has 2 O at 1.89 Å (180° apart). Ga has 6 O at 2.04 Å [GaO₆ octahedron, angles 83 to 97°]. O has 1 Cu at 1.89 Å and 3 Ga at 2.04 Å. The shortest Cu–Cu distance is 3.05 Å, Ga–Ga 3.05 Å and Cu–Ga 3.40 Å.", "Formation energy: −1.172 eV per atom, from fcc Cu (space group Fm-3m), α-Ga (space group Cmce) and O₂ molecules.", "Magnetism: no moments. No lower state came from starting with parallel or opposed spins.", "Band gap (RPBE): 0.65 eV, indirect, from a point near k = (0.16, 0.42, 1) to Γ. The least direct gap is 1.34 eV, at Γ. Here k is in the reciprocal axes of the conventional cell."]}, "run_times": {"this_calculation": ["The learned potential PET-MAD, first guess at the structure, which DFT may not use (4 atoms): 10 s on 4 vCPUs (AMD EPYC).", "RPBE single point, 4 runs: from 3 s (4 atoms, 864 k-points) to 8 s (8 atoms, 128 k-points, spin-polarised, light settings) on 4 vCPUs, summing to 19 s.", "RPBE relaxation (4 atoms, 400 k-points, 8 steps): 22 s on 4 vCPUs (Intel Xeon).", "RPBE single point with band energies, 2 runs (4 atoms, 500 k-points): 2 s (bands at 14 k-points) and 6 s (bands at 268 k-points) on 4 vCPUs.", "Together these used 3.9 vCPU-minutes."]}}